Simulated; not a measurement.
{"formula": "La3RuC4", "space_group": "C2/m", "property": "Bader charges", "method": {"name": "r²SCAN, with Bader's analysis of the density", "program": "our DFT code", "known_error": "In our tests on over 100 crystals, our DFT code's and VASP's mean charges of an element differed by 0.01 e in the median, and by about 0.3 e at most, in perchlorates, where our DFT code's match a calculation with all the electrons."}, "notes": ["Sites are numbered by element in the order of the structure's list, and are given only where an element's atoms differ by 0.05 e or more.", "A Bader charge is not an oxidation state: in a salt it's usually smaller, and in an alloy it also counts how the atoms share the space.", "Our own script averages the atoms' charges, and gives any maximum of the density on a bond between two like atoms of a non-metal or metalloid to those atoms.", "Electrons between the atoms, as in an electride, count as an atom's unless the density has a maximum there."], "values": {"mean_charges_e": {"La": 1.48, "Ru": -0.51, "C": -0.98}, "charges_of_unlike_sites_e": {"La1": 1.36, "La2": 1.54}, "mean_basin_volumes_Å3": {"La": 21.8, "Ru": 21.1, "C": 13.9}}, "structure": {"cell": {"a": 17.277, "b": 3.853, "c": 4.298, "beta": 96.73}, "sites": [["La", "2a", 0, 0, 0], ["La", "4i", 0.1758, 0, 0.7207], ["Ru", "2d", 0, 0.5, 0.5], ["C", "4i", 0.3263, 0, 0.7655], ["C", "4i", 0.3966, 0, 0.6729]], "relaxed_in": "r²SCAN", "starting_structure": "a calculated one from the Open Quantum Materials Database"}, "ground_state": {"method": "r²SCAN", "program": "our DFT code", "energy_above_hull_meV_per_atom": 34, "magnetic_order": "none"}, "run_times": {"this_property": ["Our DFT code, r²SCAN single point with Bader charges (8 atoms, 675 k-points): 11 s on 16 vCPUs (AMD EPYC)."]}}